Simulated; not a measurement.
{"material": "amorphous SiO₂", "defect": "Nb in place of Si", "method": "These results are calculated by density functional theory, in the hybrid HSE06 unless a key names another functional. The film is modelled by 6 periodic cells, with no surface, which were chosen from 12 for a low energy, a wide gap and few dangling bonds. First the learned potential PET-MAD-S 1.6 quenched them from the melt at about 80 K/ps, with springs to keep hot anions from pairing. r²SCAN then aged each by keeping whichever of over 100 local disturbances lowered it, and r²SCAN+rVV10 relaxed it to zero stress. Plain r²SCAN then relaxed its atoms once more. Each site is a random Si atom of a cell. The film only relaxes about the defect, and isn't melted or annealed with it, so an impurity that was there during growth may be bonded otherwise. Our plane-wave PAW DFT code relaxed each charge at fixed volume and spin, first in r²SCAN (500 eV) from distorted starts and from the neighbouring charges' structures, and then in HSE06 (450 eV) from the best of those, at the k-point (¼, ¼, ¼), with Γ too for the band edges. Spin–orbit coupling and zero-point motion are left out. Charged cells have Kumagai and Oba's correction, and vertical levels that of Gake et al., both in our own code, with the film's dielectric constants from perturbation theory in r²SCAN, at Γ in one to three of its cells.", "known_error": "In our tests, mostly on vacancies, H and main-group guests in oxides and nitrides, a site's thermodynamic level in HSE06 moved by 0.05 eV in VASP at the same structures (root mean square), by 0.2 in a cell four times as large, and by 0.2 with 60% more starts, which moved a mean of six sites by 0.1. Most hardly moved, and a few by 1 eV or more. Those starts moved HSE06's vertical levels by 0.4 eV, and formation energies in both HSE06 and r²SCAN by 0.2, apart from two sites in Si₃N₄. Where we compared them, HSE06's gaps of such cells lay from about 1.5 eV under measured ones (SiO₂ and AlN) to about 1 over (Nb₂O₅), so whether a level near an edge is in a real film's gap isn't settled.", "check_against_measurements": "In HSE06, eleven vertical levels in amorphous oxides were 0.9 eV from measured absorption, photoemission and detrapping energies (root mean square), which misses our bar of 0.6, though an absorption also has the attraction that these leave out. The error in a change was 1.2 eV, against 2.1 for predicting none. HSE06's thermodynamic levels in two silicate glasses failed against redox potentials in melts: under 80% of pairs were in order, and changes were worse than predicting none. A melt compensates each charge and these cells don't, and the errors follow the defect's charge, by about 1 eV for each unit.", "warnings": ["Some of these results are doubtful; see the notes after them."], "definitions": "A level is the Fermi level at which two relaxed charges are equal in energy, whatever barrier lies between them. A vertical level keeps the atoms of its first charge, and has no attraction between electron and hole. Each method's edges are its own highest filled and lowest empty levels of the same cell with nothing added. They can be tail states, and they and the film's own traps can lie on the miscoordinated atoms that a fast quench leaves. U is the level at which a charge gains an electron less that at which it loses one. It is given only at sites where every carrier is on or beside the defect, and the spin on the Nb changes in both steps with no bond between anions made or broken, so its mean needn't be the difference of the mean levels. A carrier counts as spread if under about half of it lies in a sphere of 15 atoms' volume. So small a cell can't hold a shallow, hydrogen-like state. A state with no unpaired electron is spin-restricted. Each method has its own state of each charge, which is the lowest that it found, except that one with a spread carrier has to be 0.7 eV lower to count, and one with a carrier trapped elsewhere 0.5 eV. Charges that weren't tried can be lower, as the film itself can trap further carriers. A bond is any contact within 0.45 Å of the covalent radii's sum that no third atom bridges at over 80°. Formation energies have the Fermi level at the method's own valence edge, and exchange atoms with bcc Nb and Si. They leave out what the glass itself gained, where undoing the defect shows a gain. If the Nb held all the change, its formal valence would be the charge plus 4. An atom's spin or share is that in its Voronoi cell.", "charges_tried": ["+1", "0", "−1"], "site": "3 of 6", "place_angstrom": [6.72, 0.65, 6.44], "bonds_of_the_Si_that_was_there_in_r2scan": "O at 1.60, O at 1.61, O at 1.62, O at 1.62 Å", "the_host_cells_atoms_by_number_of_bonds_in_r2scan": {"O": {"2": 72}, "Si": {"4": 36}}, "structure_before_relaxing_made_from_the_r2scan_host": {"lattice_angstrom": [[11.573, 0.278, -0.173], [0.278, 11.647, -0.398], [-0.173, -0.398, 12.012]], "positions_angstrom": {"O1": [11.55, 1.8, 0.83], "O2": [6.22, 11.76, 7.34], "O3": [9.06, 4.94, 7.55], "O4": [9.46, 1.67, 4.5], "O5": [2.82, 9.29, 10.07], "O6": [7.83, 0.16, 9.58], "O7": [5.97, 9.45, 3.18], "O8": [5.04, 8.09, 9.3], "O9": [9.36, 8.62, 0.98], "O10": [10.92, 0.62, 6.37], "O11": [7.13, 5.08, 9.16], "O12": [0.29, 8.32, 0.13], "O13": [6.18, 2.17, 6.28], "O14": [11.46, 4.52, 8.47], "O15": [6.84, 6.25, 6.73], "O16": [9.42, 6.23, 2.07], "O17": [9.95, 2.42, 8.13], "O18": [7.97, 3.73, 5.26], "O19": [4.25, 6.67, 6.3], "O20": [4.4, 7.66, 2.12], "O21": [3.64, 11.32, 11.55], "O22": [7.16, 9.54, 8.37], "O23": [1.06, 10.72, 11.32], "O24": [9.03, 8.34, 3.58], "O25": [0.81, 1.28, 8.5], "O26": [10.84, 4.31, 1.14], "O27": [2.21, 3.88, 9.85], "O28": [11.27, 8.5, 5.04], "O29": [9.69, 3.98, 3.41], "O30": [7.28, 8.12, 10.61], "O31": [9.84, 0.25, 11.17], "O32": [7.1, 7.46, 2.0], "O33": [9.38, 9.54, 9.69], "O34": [6.67, 11.41, 4.75], "O35": [1.03, 6.26, 1.43], "O36": [5.77, 2.05, 1.22], "O37": [2.91, 9.65, 0.79], "O38": [0.55, 5.64, 10.83], "O39": [10.62, 11.47, 8.32], "O40": [3.7, 2.53, 2.79], "O41": [3.81, 9.52, 7.5], "O42": [4.88, 0.26, 3.14], "O43": [10.87, 10.9, 0.81], "O44": [11.3, 9.16, 2.58], "O45": [2.97, 0.24, 9.46], "O46": [2.83, 4.79, 7.46], "O47": [3.2, 2.32, 7.94], "O48": [2.83, 7.27, -0.07], "O49": [8.33, 0.5, 6.56], "O50": [5.54, 6.06, 10.92], "O51": [5.14, 8.74, -0.09], "O52": [2.07, 9.24, 5.57], "O53": [10.55, 3.68, 5.95], "O54": [6.18, 2.53, 3.71], "O55": [4.28, 10.4, 4.9], "O56": [2.76, 7.27, 8.41], "O57": [4.34, 1.89, 10.96], "O58": [8.51, 7.28, 8.47], "O59": [1.81, 7.33, 3.75], "O60": [1.57, 6.69, 6.22], "O61": [5.64, 11.17, 9.85], "O62": [9.91, 10.68, 4.3], "O63": [0.06, 3.0, 11.02], "O64": [4.72, 4.18, 9.17], "O65": [2.75, 4.99, 2.92], "O66": [5.87, 7.0, 4.3], "O67": [11.7, 5.56, 3.37], "O68": [1.82, 3.33, 1.11], "O69": [5.49, 4.56, 5.28], "O70": [2.43, 0.01, 6.89], "O71": [6.23, 3.59, 11.29], "O72": [4.28, 4.17, 0.85], "Si73": [10.28, 3.91, 7.55], "Si74": [9.55, 11.15, 9.48], "Si75": [2.54, 10.13, 11.44], "Si76": [1.23, 6.99, 0.02], "Si77": [10.85, 9.31, 1.02], "Si78": [2.36, 0.97, 8.18], "Si79": [3.82, 8.29, 0.74], "Si80": [5.73, 7.65, 10.69], "Si81": [1.28, 7.89, 5.18], "Si82": [9.57, 0.42, 5.51], "Si83": [10.37, 9.19, 3.91], "Si84": [8.11, 8.6, 9.3], "Si85": [7.85, 5.89, 7.96], "Si86": [3.59, 8.6, 8.82], "Si87": [5.63, 6.13, 5.65], "Si88": [6.75, 11.07, 8.69], "Si89": [8.7, 7.67, 2.13], "Si90": [5.91, 4.7, 10.13], "Si91": [0.65, 4.19, 10.08], "Si92": [2.87, 6.34, 7.09], "Si93": [5.47, 10.8, 3.89], "Si94": [10.89, 1.11, 7.92], "Si95": [5.82, 7.87, 2.92], "Si96": [3.24, 10.19, 6.12], "Si97": [4.03, 0.35, 10.66], "Si98": [0.32, 3.05, 0.6], "Si99": [9.45, 3.27, 4.8], "Si100": [10.43, 5.05, 2.49], "Si101": [5.29, 3.13, 0.09], "Si102": [1.47, 5.98, 2.95], "Si103": [3.26, 3.78, 8.63], "Si104": [3.12, 3.77, 1.92], "Si105": [5.14, 1.8, 2.71], "Si106": [6.44, 3.27, 5.12], "Si107": [11.2, 0.36, 0.21], "Nb108": [6.72, 0.65, 6.44]}}, "gap_in_hse06_ev": 7.48, "gap_in_r2scan_ev": 6.37, "levels": [{"charges": "+1/0", "above_valence_edge_in_hse06_ev": 4.23, "below_conduction_edge_in_hse06_ev": 3.25, "above_valence_edge_in_r2scan_ev": 3.45}, {"charges": "0/−1", "above_valence_edge_in_hse06_ev": 6.28, "below_conduction_edge_in_hse06_ev": 1.2, "above_valence_edge_in_r2scan_ev": 5.29}], "vertical_levels": [{"from_charge": "+1", "to_charge": "0", "above_valence_edge_in_hse06_ev": 5.66, "below_conduction_edge_in_hse06_ev": 1.82}, {"from_charge": "0", "to_charge": "+1", "above_valence_edge_in_hse06_ev": 2.81, "below_conduction_edge_in_hse06_ev": 4.67}, {"from_charge": "0", "to_charge": "−1", "above_valence_edge_in_hse06_ev": 7.83, "below_conduction_edge_in_hse06_ev": -0.35, "notes_on_hse06": ["Here it lies within the conduction band."]}, {"from_charge": "−1", "to_charge": "0", "above_valence_edge_in_hse06_ev": 1.9, "below_conduction_edge_in_hse06_ev": 5.57}], "u_by_charge_in_hse06_ev": {"0": 2.05}, "states_in_hse06": [{"charge": "+1", "unpaired_electrons": 0, "lowest_of_the_charges_tried_at_fermi_levels": "below 4.23 eV", "formation_energy_in_r2scan_ev": -0.72, "correction_included_in_hse06_ev": 0.57, "bonds_of_the_added_Nb": "O at 1.79, O at 1.83, O at 1.84, O at 1.84 Å", "unpaired_electrons_tried_in_either_method": [0], "starts": {"HSE06": 1, "r²SCAN": 8}, "largest_force_ev_per_angstrom": 0.026, "relaxed_positions_of_atoms_that_moved_over_0.15_angstrom": {"O2": [6.04, 11.73, 7.56], "O4": [9.34, 1.69, 4.69], "O9": [9.41, 8.48, 0.94], "O10": [11.11, 0.63, 6.35], "O13": [6.48, 2.49, 6.39], "O16": [9.31, 6.13, 2.23], "O18": [8.03, 3.95, 4.96], "O29": [9.95, 3.76, 3.31], "O45": [3.13, 0.23, 9.45], "O49": [8.58, 0.14, 6.59], "O54": [6.11, 2.47, 3.84], "O61": [5.71, 11.15, 10.09], "O62": [10.14, 10.74, 4.14], "O69": [5.5, 4.68, 5.17], "Si82": [9.8, 0.37, 5.48], "Si88": [6.72, 11.0, 8.86], "Si106": [6.51, 3.45, 5.03], "Nb108": [6.83, 0.7, 6.6]}}, {"charge": "0", "unpaired_electrons": 1, "carriers": "on or beside the defect", "lowest_of_the_charges_tried_at_fermi_levels": "above 4.23 eV and below 6.28 eV", "formation_energy_in_r2scan_ev": 2.73, "bonds_of_the_added_Nb": "O at 1.89, O at 1.89, O at 1.90, O at 1.91 Å", "atoms_with_most_spin": [{"atom": "Nb108", "spin": 0.75}], "unpaired_electrons_tried_in_either_method": [1], "starts": {"HSE06": 1, "r²SCAN": 14}, "largest_force_ev_per_angstrom": 0.025, "relaxed_positions_of_atoms_that_moved_over_0.15_angstrom": {"O2": [5.91, 11.71, 7.57], "O4": [9.81, 1.82, 4.33], "O7": [5.8, 9.47, 2.95], "O10": [11.12, 0.69, 6.29], "O13": [6.09, 2.53, 6.5], "O16": [9.5, 6.36, 1.98], "O25": [0.83, 1.14, 8.61], "O29": [9.58, 4.24, 3.45], "O34": [6.7, 11.03, 4.82], "O39": [10.53, 11.45, 8.16], "O49": [8.55, 0.67, 6.28], "O54": [6.21, 2.47, 3.87], "O61": [5.69, 11.1, 10.09], "O62": [10.15, 10.8, 4.13], "O66": [5.87, 7.2, 4.33], "O69": [5.6, 4.72, 5.06], "Si82": [9.84, 0.54, 5.32], "Si88": [6.67, 11.03, 8.82]}}, {"charge": "−1", "unpaired_electrons": 0, "carriers": "on or beside the defect", "lowest_of_the_charges_tried_at_fermi_levels": "above 6.28 eV", "formation_energy_in_r2scan_ev": 8.02, "correction_included_in_hse06_ev": 0.22, "bonds_of_the_added_Nb": "O at 1.81, O at 1.90, O at 1.90, O at 1.98, Si at 2.59 Å", "other_minima": [{"uncorrected_energy_over_this_in_hse06_ev": 0.04, "unpaired_electrons": 2}, {"uncorrected_energy_over_this_in_hse06_ev": 0.13, "unpaired_electrons": 0}], "unpaired_electrons_tried_in_either_method": [0, 2], "starts": {"HSE06": 3, "r²SCAN": 22}, "largest_force_ev_per_angstrom": 0.027, "relaxed_positions_of_atoms_that_moved_over_0.15_angstrom": {"O2": [4.87, 11.47, 6.51], "O6": [7.85, 0.18, 9.8], "O7": [5.86, 9.43, 2.86], "O13": [5.89, 2.38, 6.42], "O18": [7.94, 3.62, 5.42], "O20": [4.43, 7.49, 2.03], "O26": [10.85, 4.19, 1.29], "O28": [11.36, 8.62, 5.06], "O29": [9.58, 4.15, 3.55], "O31": [10.0, 0.25, 11.15], "O34": [6.63, 11.11, 4.64], "O49": [8.21, 0.49, 6.44], "O52": [2.23, 9.28, 5.61], "O55": [4.07, 10.37, 4.54], "O61": [5.62, 11.32, 9.67], "O66": [5.85, 7.15, 4.31], "O69": [5.55, 4.67, 5.09], "O70": [2.17, -0.02, 6.9], "Si81": [1.39, 8.01, 5.21], "Si88": [6.84, 11.22, 8.59], "Si93": [5.39, 10.73, 3.69], "Si96": [3.44, 10.37, 6.1], "Nb108": [6.23, 0.52, 6.6]}}], "notes_on_the_results": {"warnings": ["HSE06 often shares a hole between two O in silica, as at five of our six sites of Al there, where spin resonance finds it on one."]}}